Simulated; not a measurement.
{"formula": "Ba3AlAs3", "space_group": "Cmce", "property": "lattice thermal conductivity", "of": {"temperature_K": 300}, "method": {"name": "the phonons' Boltzmann equation with three-phonon, four-phonon and isotope scattering, and wave-like tunnelling between branches, on forces from r²SCAN+rVV10", "program": "The DFT code, phono3py 4.13 and FourPhonon 1.3, with our own scripts for the force constants", "known_error": "In our test of r²SCAN near 300 K on 44 crystals that are bonded in three dimensions, it lay typically 13% above single crystals' measured values and 50% above polycrystals', and one in ten was off by a factor of 2."}, "notes": ["The conductivity is a mean over directions, for the perfect lattice as it is at 0 K, whether or not that survives to this temperature.", "The force constants were fitted to the forces in 50 randomly displaced supercells, with Born charges found by perturbation theory with r²SCAN.", "The strongest bonds set the cubic forces' share, which says little of a loosely held atom.", "The carriers' medians are weighted by the heat that each mode carries, and that of the free path needn't be the product of the other two. These medians follow whichever modes still carry the heat, so more scattering can raise them.", "Branches are counted from the lowest at each wavevector.", "The phonons' mesh has 210 wavevectors, and a listed mode's share of the heat is that of all its equivalent wavevectors together. The modes nearest Γ also stand for the longer waves that the mesh misses, so their shares, and those of the lowest frequencies, depend on the mesh.", "Tunnelling between branches is in the conductivity, and is left out of the shares of the heat and of the medians.", "An element's sites are numbered in the order in which the structure lists them.", "Wavevectors q are in the reciprocal axes of the conventional cell."], "caution": "The crystal's structure or ground state is in some doubt; see the notes after the results.", "structure": {"cell": {"a": 19.843, "b": 6.876, "c": 13.301}, "sites": [["Ba", "8f", 0, 0.1682, 0.1538], ["Ba", "16g", 0.1756, 0.1862, 0.87], ["Al", "8d", 0.4173, 0, 0], ["As", "8f", 0, 0.2043, 0.4046], ["As", "16g", 0.1564, 0.19, 0.6181]], "relaxed_in": "r²SCAN+rVV10", "starting_structure": "a measured one from the Crystallography Open Database"}, "values": {"conductivity_W_per_m_K": 1.1, "conductivity_by_axis_W_per_m_K": {"a": 1.1, "b": 1.1, "c": 1.2}, "isotopically_pure_conductivity_W_per_m_K": 1.1, "conductivity_in_100_nm_grains_W_per_m_K": 0.8, "conductivity_by_axis_within_one_100_nm_grain_W_per_m_K": {"a": 0.79, "b": 0.81, "c": 0.82}, "frequency_below_which_heat_is_carried_in_100_nm_grains_cm-1": {"50%": 32, "90%": 84}, "percent_of_heat_by_the_lowest_three_branches_in_100_nm_grains": 55, "lattice_thermal_diffusivity_mm2_per_s": 0.91, "isochoric_heat_capacity_MJ_per_m3_K": 1.22, "heat_carriers": {"median_free_path_nm": 30, "median_speed_km_per_s": 1.8, "median_lifetime_ps": 14, "percent_of_heat_capacity_that_carries_half_the_heat": 0.53}, "frequency_below_which_heat_is_carried_cm-1": {"50%": 26, "90%": 75}, "percent_of_heat_by_frequency_cm-1": {"0 to 10": 9, "10 to 20": 22, "20 to 30": 26, "30 to 40": 17, "40 to 50": 8, "50 to 60": 4, "60 to 70": 3, "70 to 80": 4, "80 to 90": 2, "90 to 100": 2, "over 100": 4}, "percent_of_heat_by_branch": {"1": 25, "2": 26, "3": 16, "4": 8, "5": 4, "6": 3, "7 to 84": 20}, "modes_that_carry_the_most_heat": [{"branch": 2, "at": "q = (0, 1/7, 0)", "equivalent_wavevectors": 2, "frequency_cm-1": 14, "speed_km_per_s": 1.9, "lifetime_ps": 110, "percent_of_heat": 4.3}, {"branch": 2, "at": "q = (0, 0, 1/5)", "equivalent_wavevectors": 2, "frequency_cm-1": 10, "speed_km_per_s": 1.9, "lifetime_ps": 160, "percent_of_heat": 4.1}, {"branch": 1, "at": "q = (1/3, 1/7, 0)", "equivalent_wavevectors": 4, "frequency_cm-1": 17, "speed_km_per_s": 1.9, "lifetime_ps": 54, "percent_of_heat": 3.1}, {"branch": 4, "at": "q = (0, 1/7, 1/5)", "equivalent_wavevectors": 4, "frequency_cm-1": 31, "speed_km_per_s": 3.5, "lifetime_ps": 15, "percent_of_heat": 3.0}, {"branch": 3, "at": "q = (0, 0, 1/5)", "equivalent_wavevectors": 2, "frequency_cm-1": 20, "speed_km_per_s": 4.0, "lifetime_ps": 27, "percent_of_heat": 2.9}, {"branch": 3, "at": "q = (1/3, 0, 1/5)", "equivalent_wavevectors": 4, "frequency_cm-1": 26, "speed_km_per_s": 3.2, "lifetime_ps": 20, "percent_of_heat": 2.8}, {"branch": 1, "at": "q = (1/3, 0, 1/5)", "equivalent_wavevectors": 4, "frequency_cm-1": 14, "speed_km_per_s": 1.9, "lifetime_ps": 58, "percent_of_heat": 2.7}, {"branch": 1, "at": "q = (0, 0, 1/5)", "equivalent_wavevectors": 2, "frequency_cm-1": 8, "speed_km_per_s": 1.6, "lifetime_ps": 140, "percent_of_heat": 2.5}], "heat_capacity_weighted_anharmonic_linewidth_percent_of_frequency": 2.3, "cubic_forces_at_classical_thermal_displacements_percent_of_harmonic": 20, "four_phonon_percent_of_heat_carrying_phonons_scattering": 5, "tunnelling_percent_of_conductivity": 15}, "ground_state": {"method": "r²SCAN+rVV10", "program": "dft", "energy_above_hull_meV_per_atom": 0, "magnetic_order": "none"}, "notes_on_the_results": {"notes": ["The conductivity would be 5% higher without four-phonon scattering, and unchanged in the relaxation-time approximation.", "Our own correction for the longest sound waves, which phono3py's mesh samples poorly, gives 15% of the conductivity.", "The grains' walls are taken to scatter every phonon. The conductivity in grains includes 0.16 W/(m K) of tunnelling, which was calculated again with the walls' scattering added to the modes' widths. The values by axis within one grain include tunnelling.", "Tunnelling isn't calculated again for the mean values without four-phonon scattering and with one isotope of each element, but is held at 0.16 W/(m K).", "By the fitted force constants, the lowest optical mode at Γ is 31 cm⁻¹, moving the atoms mostly along a, with 58% of its kinetic energy on Ba (31% on Ba2 and 27% on Ba1) and 38% on As (27% on As2 and 11% on As1); and the lowest mode of the waves that double the cell, at q = (0, 0, 1/2), is 19 cm⁻¹, moving the atoms mostly along a, with 63% of its kinetic energy on Ba (40% on Ba2 and 23% on Ba1) and 33% on As (23% on As2 and 10% on As1). Under 40 cm⁻¹ the fit can be off by tens of cm⁻¹, and can hide a weak instability. A mode can be low because its atoms are heavy, so these shares needn't show which atom is held most loosely.", "A separate calculation of its harmonic spectrum, by frozen waves, found no imaginary mode at its own wavevectors.", "The remaining notes are on the crystal's structure and ground state.", "Learned potentials relaxed some other structures of this formula and put them higher, and DFT didn't calculate them, so one may still be lower.", "At its size, the gap in r²SCAN+rVV10 is typically 20 to 40% too narrow, by our tests, and can be under half the real one."]}, "run_times": {"this_property": ["Drawing of randomly displaced supercells: 2 s on 4 vCPUs (Intel Xeon).", "r²SCAN+rVV10 single point, 54 runs: from 22 s (84 atoms, 3 k-points) to 3.0 min (140 atoms, 2×2×2 k-mesh) on 16 vCPUs (AMD EPYC), summing to 41 min.", "r²SCAN DFPT permittivity and Born charges with their ground state (28 atoms, 45 k-points, further k-points of its own for the field's response): 3.6 min on 16 vCPUs (AMD EPYC).", "phono3py and FourPhonon, phonon Boltzmann transport with three-phonon scattering and randomly sampled four-phonon processes, after a fit of force constants to given forces (28 atoms, 210 three-phonon q-points): 4.2 min on 16 vCPUs (AMD EPYC).", "Together these used 13 vCPU-hours."]}}